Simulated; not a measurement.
{"formula": "K2NaBP2", "space_group": "C2/m", "property": "spin–orbit splittings at the band edges", "method": {"name": "r²SCAN with spin–orbit coupling", "program": "dft", "known_error": "In our tests on 11 semiconductors with no atom heavier than tellurium, r²SCAN's split-off energies were typically 5% under the measured ones (in Carrier and Wei, arXiv:cond-mat/0403409), while its gaps are usually too narrow, and its spin splittings have had only one test against measurement (Sakano et al., arXiv:1205.3005)."}, "notes": ["The bands, and so the gap, were made self-consistent with spin–orbit coupling, with no atom moved.", "The crystal has an inversion, which with time reversal keeps every level twofold, so no band's spins are split.", "Coordinates of k are in the reciprocal axes of the conventional cell.", "The remaining notes are on the crystal's structure and ground state.", "The gap in r²SCAN+rVV10 is typically 20 to 30% too narrow, by our tests."], "values": {"r²SCAN_gap_without_the_coupling_eV": 2.14, "r²SCAN_gap_with_the_coupling_eV": 2.14, "valence_top_at": "zone-boundary point k = (1, 0, 0)", "conduction_bottom_at": "zone-boundary point k = (0.5, 0.5, −0.5)", "valence_spin_splitting_meV": 0, "valence_spin_splitting_coefficient_α_eV_Å": 0, "conduction_spin_splitting_meV": 0, "conduction_spin_splitting_coefficient_α_eV_Å": 0}, "structure": {"cell": {"a": 12.406, "b": 4.959, "c": 12.019, "beta": 120.44}, "sites": [["K", "4i", 0.3234, 0, 0.4086], ["K", "4i", 0.4844, 0, 0.8227], ["Na", "4i", 0.2022, 0, 0.8669], ["B", "2a", 0, 0, 0], ["B", "2c", 0, 0, 0.5], ["P", "4i", 0.0323, 0, 0.3722], ["P", "4i", 0.1654, 0, 0.0896]], "relaxed_in": "r²SCAN+rVV10", "starting_structure": "a measured one from the Crystallography Open Database"}, "ground_state": {"method": "r²SCAN+rVV10", "program": "dft", "energy_above_hull_meV_per_atom": 0, "magnetic_order": "none"}, "notes_on_the_results": {"notes": ["Without the coupling, neither edge is a threefold level that lies clear of the other bands, so no split-off energy is given."]}, "run_times": {"this_property": ["r²SCAN single point, 2 runs (12 atoms): 12 s (30 k-points) and 17 s (144 k-points) on 4 vCPUs (AMD EPYC).", "r²SCAN single point with band energies (12 atoms, 30 k-points, bands at 52 k-points): 7 s on 16 vCPUs (AMD EPYC).", "r²SCAN single point with band energies, 2 runs (12 atoms, 30 k-points): 9 s (bands at 12 k-points) and 15 s (bands at 35 k-points) on 4 vCPUs (AMD EPYC).", "r²SCAN+SOC single point with band energies (12 atoms, 30 k-points, with a search for the band edges over many further k-points): 11 s on 16 vCPUs (AMD EPYC).", "Together these used 8.3 vCPU-minutes."]}}